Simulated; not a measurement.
{"material": "amorphous Si₀.₆Ge₀.₄O₂ on GaN", "family": "amorphous insulators on GaN and silicon carbide", "design": {"channel": "GaN", "host": "Si", "guest": "Ge", "share": 0.4, "nitrogen": 0}, "what": "one periodic stack of amorphous Si₀.₆Ge₀.₄O₂ and GaN(0001), with two interfaces", "formula": "Ga120Ge16H18N120O89Si24", "method": "Quenched from the melt with the learned potential PET-MAD, and partly relaxed in r²SCAN with the channel's inner planes held. The barriers use this stack's line-up, HSE06 edges for the channel, and dielectric-dependent PBE0 edges for the vibrating glass. The channel is two mirrored halves, whose backs are capped with hydrogen and face each other across a gap.", "check_against_measurements": {"summary": "Barriers for holes were compared with 18 photoemission values from three groups, mostly of simple oxides on GaN. A change of insulator within one group's values was 0.63 eV off, against 1.03 eV for predicting no change, but among the metal oxides alone it was hardly better than predicting no change. Barriers for electrons failed the same check (1.6 eV off, no better than no change), and oxynitrides, the interface's own dipole and the other properties are unchecked.", "properties": {"barrier for holes": {"bar": "missed, with an error in a change of 0.63 eV, where 0.5 was allowed and predicting no change gives 1.03", "least_change_taken_as_resolved": "0.65 eV"}}, "failed": {"barrier for electrons": "an error in a change of 1.63 eV, against a bar of 0.50 and 1.60 for predicting no change"}}, "known_limit": "Against 12 measured cases on GaN and SiC, ten of this method's conduction edges were within about 0.8 eV, as often high as low. MgO's was about 3 eV too low, and that of an oxide of Al and Ti 1.5 eV too high. So a change in the barrier for electrons between insulators was no better than predicting none.", "caveats": ["By our own rule, a cell is partly crystallised if its cations' strongest Bragg peak is over half a perfect crystal's. Glassy ones have 0.15 to 0.4 of it, and some lie between.", "The hybrid's gaps of these glasses can miss those of real films by about 2 eV either way. Silica's is 9.9 eV against a measured 8.9 (Afanas'ev and Stesmans, 2000), and MgO's barriers on GaN are 2.3 eV for holes and 0.1 for electrons, against a measured 1.2 and 2.8 (Supardan and colleagues, 2019)."], "against_photoemission": "This very pair wasn't compared. In the check's SiO₂ on GaN, the barrier for holes is within 0.1 eV of the median of 2 series of measurements (whose values span 1.2 eV). This design may miss by another amount.", "quench_ps": 13.8, "partly_crystallised": false, "strongest_bragg_peak_of_the_cations": 0.214, "barriers_ev": {"electrons": 2.802, "holes": 2.586}, "r2scan_gap_at_one_k_point_ev": 2.27, "largest_force_left_ev_angstrom": 0.049, "structure_from_learned_potential": {"lattice_angstrom": [[9.567, 5.524, 0.0], [-9.567, 5.524, 0.0], [0.0, 0.0, 47.665]], "sites_fractional": [["Ga", 0.0021, 0.5148, 0.5896], ["Ga", 0.1629, 0.8295, 0.5844], ["Ga", 0.9978, 0.0003, 0.5923], ["Ga", 0.1686, 0.3386, 0.5865], ["Ga", 0.3379, 0.669, 0.589], ["Ga", 0.334, 0.1686, 0.5903], ["Ga", 0.5029, 0.5044, 0.5891], ["Ga", 0.6671, 0.8356, 0.589], ["Ga", 0.5072, 0.0066, 0.5896], ["Ga", 0.6669, 0.3337, 0.5817], ["Ga", 0.826, 0.6653, 0.587], ["Ga", 0.8393, 0.1698, 0.589], ["N", 0.1729, 0.6699, 0.5744], ["N", 0.3337, 0.9996, 0.5765], ["N", 0.1658, 0.1667, 0.5767], ["N", 0.3356, 0.5027, 0.5741], ["N", 0.5011, 0.8383, 0.5757], ["N", 0.4998, 0.3344, 0.5751], ["N", 0.6631, 0.6695, 0.574], ["N", 0.8356, 0.0006, 0.5755], ["N", 0.6743, 0.1708, 0.5737], ["N", 0.8325, 0.5007, 0.5735], ["N", 0.998, 0.8338, 0.5757], ["N", 0.002, 0.3449, 0.576], ["Ga", 0.1679, 0.666, 0.5336], ["Ga", 0.3347, 0.0008, 0.5345], ["Ga", 0.1659, 0.1657, 0.535], ["Ga", 0.3339, 0.5008, 0.5339], ["Ga", 0.5003, 0.8337, 0.5347], ["Ga", 0.4985, 0.3339, 0.5337], ["Ga", 0.6654, 0.6671, 0.5339], ["Ga", 0.8338, 0.9994, 0.5348], ["Ga", 0.668, 0.1658, 0.5331], ["Ga", 0.8347, 0.501, 0.533], ["Ga", 0.999, 0.8341, 0.5341], ["Ga", 0.9997, 0.3351, 0.5346], ["N", 0.0, 0.5, 0.5207], ["N", 0.1667, 0.8333, 0.5207], ["N", 0.0, 0.0, 0.5207], ["N", 0.1667, 0.3333, 0.5207], ["N", 0.3333, 0.6667, 0.5207], ["N", 0.3333, 0.1667, 0.5207], ["N", 0.5, 0.5, 0.5207], ["N", 0.6667, 0.8333, 0.5207], ["N", 0.5, 0.0, 0.5207], ["N", 0.6667, 0.3333, 0.5207], ["N", 0.8333, 0.6667, 0.5207], ["N", 0.8333, 0.1667, 0.5207], ["Ga", 0.0, 0.5, 0.4797], ["Ga", 0.1667, 0.8333, 0.4797], ["Ga", 0.0, 0.0, 0.4797], ["Ga", 0.1667, 0.3333, 0.4797], ["Ga", 0.3333, 0.6667, 0.4797], ["Ga", 0.3333, 0.1667, 0.4797], ["Ga", 0.5, 0.5, 0.4797], ["Ga", 0.6667, 0.8333, 0.4797], ["Ga", 0.5, 0.0, 0.4797], ["Ga", 0.6667, 0.3333, 0.4797], ["Ga", 0.8333, 0.6667, 0.4797], ["Ga", 0.8333, 0.1667, 0.4797], ["N", 0.1667, 0.6667, 0.4662], ["N", 0.3333, 1.0, 0.4662], ["N", 0.1667, 0.1667, 0.4662], ["N", 0.3333, 0.5, 0.4662], ["N", 0.5, 0.8333, 0.4662], ["N", 0.5, 0.3333, 0.4662], ["N", 0.6667, 0.6667, 0.4662], ["N", 0.8333, 1.0, 0.4662], ["N", 0.6667, 0.1667, 0.4662], ["N", 0.8333, 0.5, 0.4662], ["N", 0.0, 0.8333, 0.4662], ["N", 1.0, 0.3333, 0.4662], ["Ga", 0.1667, 0.6667, 0.4252], ["Ga", 0.3333, 1.0, 0.4252], ["Ga", 0.1667, 0.1667, 0.4252], ["Ga", 0.3333, 0.5, 0.4252], ["Ga", 0.5, 0.8333, 0.4252], ["Ga", 0.5, 0.3333, 0.4252], ["Ga", 0.6667, 0.6667, 0.4252], ["Ga", 0.8333, 1.0, 0.4252], ["Ga", 0.6667, 0.1667, 0.4252], ["Ga", 0.8333, 0.5, 0.4252], ["Ga", 0.0, 0.8333, 0.4252], ["Ga", 1.0, 0.3333, 0.4252], ["N", 0.0, 0.5, 0.4117], ["N", 0.1667, 0.8333, 0.4117], ["N", 0.0, 0.0, 0.4117], ["N", 0.1667, 0.3333, 0.4117], ["N", 0.3333, 0.6667, 0.4117], ["N", 0.3333, 0.1667, 0.4117], ["N", 0.5, 0.5, 0.4117], ["N", 0.6667, 0.8333, 0.4117], ["N", 0.5, 0.0, 0.4117], ["N", 0.6667, 0.3333, 0.4117], ["N", 0.8333, 0.6667, 0.4117], ["N", 0.8333, 0.1667, 0.4117], ["Ga", 0.0, 0.5, 0.3707], ["Ga", 0.1667, 0.8333, 0.3707], ["Ga", 0.0, 0.0, 0.3707], ["Ga", 0.1667, 0.3333, 0.3707], ["Ga", 0.3333, 0.6667, 0.3707], ["Ga", 0.3333, 0.1667, 0.3707], ["Ga", 0.5, 0.5, 0.3707], ["Ga", 0.6667, 0.8333, 0.3707], ["Ga", 0.5, 0.0, 0.3707], ["Ga", 0.6667, 0.3333, 0.3707], ["Ga", 0.8333, 0.6667, 0.3707], ["Ga", 0.8333, 0.1667, 0.3707], ["N", 0.1667, 0.6667, 0.3573], ["N", 0.3333, 1.0, 0.3573], ["N", 0.1667, 0.1667, 0.3573], ["N", 0.3333, 0.5, 0.3573], ["N", 0.5, 0.8333, 0.3573], ["N", 0.5, 0.3333, 0.3573], ["N", 0.6667, 0.6667, 0.3573], ["N", 0.8333, 1.0, 0.3573], ["N", 0.6667, 0.1667, 0.3573], ["N", 0.8333, 0.5, 0.3573], ["N", 0.0, 0.8333, 0.3573], ["N", 1.0, 0.3333, 0.3573], ["H", 0.3333, 1.0, 0.3359], ["H", 0.1667, 0.1667, 0.3359], ["H", 0.3333, 0.5, 0.3359], ["H", 0.5, 0.8333, 0.3359], ["H", 0.6667, 0.6667, 0.3359], ["H", 0.6667, 0.1667, 0.3359], ["H", 0.8333, 0.5, 0.3359], ["H", 0.0, 0.8333, 0.3359], ["H", 1.0, 0.3333, 0.3359], ["Ga", 1.0, 0.4929, 0.9991], ["Ga", 0.1676, 0.8341, 0.0056], ["Ga", 0.9972, 0.0008, 0.0008], ["Ga", 0.1619, 0.3317, 0.9994], ["Ga", 0.3315, 0.6678, 0.9927], ["Ga", 0.3327, 0.1661, 0.9989], ["Ga", 0.4999, 0.499, 0.9997], ["Ga", 0.6661, 0.8348, 0.0002], ["Ga", 0.5035, 0.0061, 0.9989], ["Ga", 0.6696, 0.3304, 0.9991], ["Ga", 0.8283, 0.6627, 0.007], ["Ga", 0.8316, 0.1655, 0.9994], ["N", 0.1679, 0.6666, 0.0117], ["N", 0.3329, 0.0002, 0.0135], ["N", 0.1669, 0.1655, 0.0146], ["N", 0.3324, 0.5039, 0.0107], ["N", 0.495, 0.8326, 0.0111], ["N", 0.5019, 0.3313, 0.0124], ["N", 0.665, 0.6676, 0.0148], ["N", 0.8323, 0.0001, 0.0139], ["N", 0.668, 0.1669, 0.0147], ["N", 0.8383, 0.5018, 0.0142], ["N", 0.9981, 0.8316, 0.0134], ["N", 0.997, 0.3288, 0.0146], ["Ga", 0.1676, 0.6647, 0.0538], ["Ga", 0.3354, 0.0022, 0.0547], ["Ga", 0.1674, 0.1674, 0.0544], ["Ga", 0.3326, 0.501, 0.0528], ["Ga", 0.4981, 0.8328, 0.0529], ["Ga", 0.5005, 0.3327, 0.0536], ["Ga", 0.6647, 0.6669, 0.0555], ["Ga", 0.8331, 0.001, 0.0544], ["Ga", 0.6675, 0.1668, 0.0545], ["Ga", 0.8341, 0.4981, 0.0551], ["Ga", 0.0002, 0.8348, 0.0557], ["Ga", 0.9994, 0.3316, 0.0545], ["N", 0.0, 0.5, 0.0679], ["N", 0.1667, 0.8333, 0.0679], ["N", 0.0, 0.0, 0.0679], ["N", 0.1667, 0.3333, 0.0679], ["N", 0.3333, 0.6667, 0.0679], ["N", 0.3333, 0.1667, 0.0679], ["N", 0.5, 0.5, 0.0679], ["N", 0.6667, 0.8333, 0.0679], ["N", 0.5, 0.0, 0.0679], ["N", 0.6667, 0.3333, 0.0679], ["N", 0.8333, 0.6667, 0.0679], ["N", 0.8333, 0.1667, 0.0679], ["Ga", 0.0, 0.5, 0.109], ["Ga", 0.1667, 0.8333, 0.109], ["Ga", 0.0, 0.0, 0.109], ["Ga", 0.1667, 0.3333, 0.109], ["Ga", 0.3333, 0.6667, 0.109], ["Ga", 0.3333, 0.1667, 0.109], ["Ga", 0.5, 0.5, 0.109], ["Ga", 0.6667, 0.8333, 0.109], ["Ga", 0.5, 0.0, 0.109], ["Ga", 0.6667, 0.3333, 0.109], ["Ga", 0.8333, 0.6667, 0.109], ["Ga", 0.8333, 0.1667, 0.109], ["N", 0.1667, 0.6667, 0.1224], ["N", 0.3333, 1.0, 0.1224], ["N", 0.1667, 0.1667, 0.1224], ["N", 0.3333, 0.5, 0.1224], ["N", 0.5, 0.8333, 0.1224], ["N", 0.5, 0.3333, 0.1224], ["N", 0.6667, 0.6667, 0.1224], ["N", 0.8333, 1.0, 0.1224], ["N", 0.6667, 0.1667, 0.1224], ["N", 0.8333, 0.5, 0.1224], ["N", 0.0, 0.8333, 0.1224], ["N", 1.0, 0.3333, 0.1224], ["Ga", 0.1667, 0.6667, 0.1635], ["Ga", 0.3333, 1.0, 0.1635], ["Ga", 0.1667, 0.1667, 0.1635], ["Ga", 0.3333, 0.5, 0.1635], ["Ga", 0.5, 0.8333, 0.1635], ["Ga", 0.5, 0.3333, 0.1635], ["Ga", 0.6667, 0.6667, 0.1635], ["Ga", 0.8333, 1.0, 0.1635], ["Ga", 0.6667, 0.1667, 0.1635], ["Ga", 0.8333, 0.5, 0.1635], ["Ga", 0.0, 0.8333, 0.1635], ["Ga", 1.0, 0.3333, 0.1635], ["N", 0.0, 0.5, 0.1769], ["N", 0.1667, 0.8333, 0.1769], ["N", 0.0, 0.0, 0.1769], ["N", 0.1667, 0.3333, 0.1769], ["N", 0.3333, 0.6667, 0.1769], ["N", 0.3333, 0.1667, 0.1769], ["N", 0.5, 0.5, 0.1769], ["N", 0.6667, 0.8333, 0.1769], ["N", 0.5, 0.0, 0.1769], ["N", 0.6667, 0.3333, 0.1769], ["N", 0.8333, 0.6667, 0.1769], ["N", 0.8333, 0.1667, 0.1769], ["Ga", 0.0, 0.5, 0.218], ["Ga", 0.1667, 0.8333, 0.218], ["Ga", 0.0, 0.0, 0.218], ["Ga", 0.1667, 0.3333, 0.218], ["Ga", 0.3333, 0.6667, 0.218], ["Ga", 0.3333, 0.1667, 0.218], ["Ga", 0.5, 0.5, 0.218], ["Ga", 0.6667, 0.8333, 0.218], ["Ga", 0.5, 0.0, 0.218], ["Ga", 0.6667, 0.3333, 0.218], ["Ga", 0.8333, 0.6667, 0.218], ["Ga", 0.8333, 0.1667, 0.218], ["N", 0.1667, 0.6667, 0.2314], ["N", 0.3333, 1.0, 0.2314], ["N", 0.1667, 0.1667, 0.2314], ["N", 0.3333, 0.5, 0.2314], ["N", 0.5, 0.8333, 0.2314], ["N", 0.5, 0.3333, 0.2314], ["N", 0.6667, 0.6667, 0.2314], ["N", 0.8333, 1.0, 0.2314], ["N", 0.6667, 0.1667, 0.2314], ["N", 0.8333, 0.5, 0.2314], ["N", 0.0, 0.8333, 0.2314], ["N", 1.0, 0.3333, 0.2314], ["H", 0.3333, 1.0, 0.2528], ["H", 0.1667, 0.1667, 0.2528], ["H", 0.3333, 0.5, 0.2528], ["H", 0.5, 0.8333, 0.2528], ["H", 0.6667, 0.6667, 0.2528], ["H", 0.6667, 0.1667, 0.2528], ["H", 0.8333, 0.5, 0.2528], ["H", 0.0, 0.8333, 0.2528], ["H", 1.0, 0.3333, 0.2528], ["Si", 0.247, 0.3147, 0.6886], ["O", 0.5667, 0.7189, 0.7772], ["Si", 0.07, 0.4747, 0.9328], ["O", 0.8307, 0.732, 0.7678], ["O", 0.9002, 0.1572, 0.6242], ["O", 0.8827, 0.539, 0.7508], ["O", 0.8798, 0.1036, 0.8281], ["O", 0.1305, 0.1538, 0.9177], ["O", 0.808, 0.9119, 0.9145], ["O", 0.1373, 0.8538, 0.7769], ["O", 0.6661, 0.2039, 0.9209], ["O", 0.1812, 0.36, 0.626], ["Ge", 0.4049, 0.0342, 0.8145], ["O", 0.3803, 0.4032, 0.923], ["O", 0.9546, 0.7383, 0.6643], ["Si", 0.2321, 0.3313, 0.9078], ["Si", 0.4373, 0.9301, 0.7515], ["Ge", 0.4908, 0.0266, 0.9303], ["O", 0.8064, 0.9796, 0.6706], ["Si", 0.6566, 0.8448, 0.9313], ["O", 0.5844, 0.0769, 0.6234], ["O", 0.4385, 0.9644, 0.7847], ["O", 0.1434, 0.8294, 0.8781], ["O", 0.2502, 0.0401, 0.819], ["O", 0.7133, 0.1551, 0.8618], ["Ge", 0.8882, 0.2105, 0.8553], ["O", 0.0088, 0.6142, 0.6216], ["Ge", 0.4766, 0.3393, 0.8], ["O", 0.1339, 0.2686, 0.7698], ["O", 0.1224, 0.6341, 0.9239], ["O", 0.8101, 0.2738, 0.7568], ["O", 0.122, 0.4638, 0.802], ["Si", 0.8742, 0.6734, 0.7404], ["Ge", 0.6924, 0.6869, 0.7911], ["O", 0.077, 0.4728, 0.9666], ["O", 0.2567, 0.3126, 0.722], ["Si", 0.9141, 0.4186, 0.7407], ["O", 0.3303, 0.2443, 0.6758], ["O", 0.6461, 0.501, 0.9153], ["O", 0.1735, 0.6598, 0.8412], ["Si", 0.1627, 0.9173, 0.7452], ["O", 0.7531, 0.6261, 0.7162], ["O", 0.6618, 0.8283, 0.6265], ["O", 0.8022, 0.4643, 0.6602], ["Ge", 0.6637, 0.5126, 0.8793], ["O", 0.8242, 0.1757, 0.9612], ["O", 0.9532, 0.1784, 0.886], ["Si", 0.66, 0.6991, 0.709], ["O", 0.5261, 0.5229, 0.8628], ["O", 0.5788, 0.9306, 0.9238], ["O", 0.3135, 0.4745, 0.6765], ["Si", 0.3657, 0.4247, 0.8521], ["O", 0.158, 0.4202, 0.9143], ["Ge", 0.622, 0.2036, 0.8845], ["O", 0.7599, 0.8273, 0.8152], ["O", 0.2616, 0.3127, 0.8754], ["Si", 0.3476, 0.1277, 0.659], ["O", 0.5474, 0.9018, 0.6688], ["Si", 0.1478, 0.5052, 0.8349], ["Si", 0.1582, 0.4267, 0.7717], ["Ge", 0.9561, 0.0333, 0.898], ["O", 0.0039, 0.3878, 0.8502], ["O", 0.3731, 0.1696, 0.6266], ["O", 0.3433, 0.7549, 0.8937], ["O", 0.4706, 0.4854, 0.6265], ["Si", 0.2386, 0.2333, 0.7518], ["O", 0.7824, 0.0178, 0.7773], ["O", 0.313, 0.8948, 0.9359], ["Si", 0.5341, 0.5314, 0.9316], ["O", 0.3991, 0.77, 0.7469], ["O", 0.7742, 0.6201, 0.6229], ["O", 0.5267, 0.0901, 0.9649], ["O", 0.8847, 0.1197, 0.7213], ["Ge", 0.0243, 0.2703, 0.6471], ["O", 0.169, 0.0675, 0.7455], ["Ge", 0.0883, 0.9186, 0.805], ["O", 0.0265, 0.7955, 0.7289], ["Si", 0.658, 0.8515, 0.6591], ["O", 0.0172, 0.9974, 0.9627], ["O", 0.3216, 0.5204, 0.7651], ["O", 0.9877, 0.7787, 0.827], ["O", 0.5133, 0.6241, 0.7256], ["O", 0.6276, 0.7094, 0.6761], ["O", 0.0065, 0.9769, 0.6941], ["Ge", 0.0393, 0.9194, 0.6618], ["O", 0.7556, 0.859, 0.7201], ["Ge", 0.9854, 0.7949, 0.8633], ["O", 0.7481, 0.2013, 0.6723], ["O", 0.9954, 0.4033, 0.6577], ["Ge", 0.344, 0.5129, 0.6409], ["O", 0.3148, 0.9442, 0.7352], ["O", 0.4058, 0.9337, 0.8433], ["O", 0.6472, 0.3547, 0.8681], ["Si", 0.8708, 0.9917, 0.7017], ["O", 0.7561, 0.3773, 0.9651], ["O", 0.892, 0.4062, 0.7073], ["Si", 0.8545, 0.9904, 0.8042], ["O", 0.5635, 0.6829, 0.9203], ["O", 0.6255, 0.5096, 0.8], ["Ge", 0.2745, 0.799, 0.8647], ["Ge", 0.7667, 0.1034, 0.7482], ["O", 0.0215, 0.9841, 0.6296], ["O", 0.5917, 0.0277, 0.7378], ["Si", 0.2886, 0.743, 0.9271], ["Si", 0.7896, 0.282, 0.9447], ["O", 0.3471, 0.6899, 0.9536], ["O", 0.1575, 0.2814, 0.963], ["O", 0.4553, 0.0739, 0.8953], ["O", 0.5575, 0.5242, 0.9641], ["O", 0.5252, 0.217, 0.8113], ["Si", 0.4504, 0.66, 0.753], ["O", 0.0059, 0.0107, 0.7959], ["O", 0.9915, 0.954, 0.8707], ["O", 0.4762, 0.1228, 0.674], ["O", 0.2928, 0.5165, 0.8453], ["O", 0.3326, 0.6522, 0.6274], ["Si", 0.8539, 0.3668, 0.6751], ["Si", 0.8866, 0.6092, 0.6425], ["O", 0.0849, 0.2279, 0.677], ["O", 0.3896, 0.289, 0.7675], ["O", 0.3587, 0.3417, 0.8238], ["O", 0.8292, 0.65, 0.8725], ["O", 0.2156, 0.9717, 0.6634], ["Si", 0.1534, 0.1402, 0.9534], ["Ge", 0.5861, 0.071, 0.6597], ["O", 0.2966, 0.1439, 0.961], ["O", 0.9109, 0.381, 0.9227], ["O", 0.6919, 0.8422, 0.9634], ["O", 0.0722, 0.4575, 0.7482]]}, "structure_after_r2scan": {"lattice_angstrom": [[9.567, 5.524, 0.0], [-9.567, 5.524, 0.0], [0.0, 0.0, 47.665]], "sites_fractional": [["Ga", 0.0009, 0.5103, 0.5895], ["Ga", 0.1647, 0.8297, 0.5839], ["Ga", 0.9968, 0.9964, 0.5926], ["Ga", 0.1673, 0.335, 0.587], ["Ga", 0.3373, 0.6653, 0.5898], ["Ga", 0.3345, 0.1661, 0.5903], ["Ga", 0.5023, 0.5016, 0.5896], ["Ga", 0.6662, 0.833, 0.5896], ["Ga", 0.5058, 0.0034, 0.5894], ["Ga", 0.6677, 0.3338, 0.5825], ["Ga", 0.8249, 0.6613, 0.5874], ["Ga", 0.8382, 0.1664, 0.5894], ["N", 0.1724, 0.6676, 0.5749], ["N", 0.3345, 0.9983, 0.5758], ["N", 0.1651, 0.1636, 0.5769], ["N", 0.3344, 0.4995, 0.5744], ["N", 0.5, 0.8345, 0.5759], ["N", 0.4995, 0.3325, 0.5752], ["N", 0.6627, 0.6669, 0.5743], ["N", 0.8347, 0.9978, 0.5757], ["N", 0.6733, 0.1694, 0.5743], ["N", 0.8334, 0.499, 0.5731], ["N", 0.9972, 0.8304, 0.5759], ["N", 0.0011, 0.3409, 0.576], ["Ga", 0.168, 0.6657, 0.5339], ["Ga", 0.3348, 0.0007, 0.5343], ["Ga", 0.1658, 0.1654, 0.5352], ["Ga", 0.3338, 0.5004, 0.5342], ["Ga", 0.5001, 0.833, 0.5349], ["Ga", 0.4986, 0.3339, 0.534], ["Ga", 0.6652, 0.6668, 0.5342], ["Ga", 0.8335, 0.9989, 0.535], ["Ga", 0.6681, 0.166, 0.5335], ["Ga", 0.8345, 0.5007, 0.533], ["Ga", 0.9985, 0.8337, 0.5343], ["Ga", 0.9997, 0.3346, 0.5348], ["N", 0.0, 0.5, 0.5207], ["N", 0.1667, 0.8333, 0.5207], ["N", 0.0, 0.0, 0.5207], ["N", 0.1667, 0.3333, 0.5207], ["N", 0.3333, 0.6667, 0.5207], ["N", 0.3333, 0.1667, 0.5207], ["N", 0.5, 0.5, 0.5207], ["N", 0.6667, 0.8333, 0.5207], ["N", 0.5, 0.0, 0.5207], ["N", 0.6667, 0.3333, 0.5207], ["N", 0.8333, 0.6667, 0.5207], ["N", 0.8333, 0.1667, 0.5207], ["Ga", 0.0, 0.5, 0.4797], ["Ga", 0.1667, 0.8333, 0.4797], ["Ga", 0.0, 0.0, 0.4797], ["Ga", 0.1667, 0.3333, 0.4797], ["Ga", 0.3333, 0.6667, 0.4797], ["Ga", 0.3333, 0.1667, 0.4797], ["Ga", 0.5, 0.5, 0.4797], ["Ga", 0.6667, 0.8333, 0.4797], ["Ga", 0.5, 0.0, 0.4797], ["Ga", 0.6667, 0.3333, 0.4797], ["Ga", 0.8333, 0.6667, 0.4797], ["Ga", 0.8333, 0.1667, 0.4797], ["N", 0.1667, 0.6667, 0.4662], ["N", 0.3333, 1.0, 0.4662], ["N", 0.1667, 0.1667, 0.4662], ["N", 0.3333, 0.5, 0.4662], ["N", 0.5, 0.8333, 0.4662], ["N", 0.5, 0.3333, 0.4662], ["N", 0.6667, 0.6667, 0.4662], ["N", 0.8333, 1.0, 0.4662], ["N", 0.6667, 0.1667, 0.4662], ["N", 0.8333, 0.5, 0.4662], ["N", 0.0, 0.8333, 0.4662], ["N", 1.0, 0.3333, 0.4662], ["Ga", 0.1667, 0.6667, 0.4252], ["Ga", 0.3333, 1.0, 0.4252], ["Ga", 0.1667, 0.1667, 0.4252], ["Ga", 0.3333, 0.5, 0.4252], ["Ga", 0.5, 0.8333, 0.4252], ["Ga", 0.5, 0.3333, 0.4252], ["Ga", 0.6667, 0.6667, 0.4252], ["Ga", 0.8333, 1.0, 0.4252], ["Ga", 0.6667, 0.1667, 0.4252], ["Ga", 0.8333, 0.5, 0.4252], ["Ga", 0.0, 0.8333, 0.4252], ["Ga", 1.0, 0.3333, 0.4252], ["N", 0.0, 0.5, 0.4117], ["N", 0.1667, 0.8333, 0.4117], ["N", 0.0, 0.0, 0.4117], ["N", 0.1667, 0.3333, 0.4117], ["N", 0.3333, 0.6667, 0.4117], ["N", 0.3333, 0.1667, 0.4117], ["N", 0.5, 0.5, 0.4117], ["N", 0.6667, 0.8333, 0.4117], ["N", 0.5, 0.0, 0.4117], ["N", 0.6667, 0.3333, 0.4117], ["N", 0.8333, 0.6667, 0.4117], ["N", 0.8333, 0.1667, 0.4117], ["Ga", 0.0, 0.5, 0.3707], ["Ga", 0.1667, 0.8333, 0.3707], ["Ga", 0.0, 0.0, 0.3707], ["Ga", 0.1667, 0.3333, 0.3707], ["Ga", 0.3333, 0.6667, 0.3707], ["Ga", 0.3333, 0.1667, 0.3707], ["Ga", 0.5, 0.5, 0.3707], ["Ga", 0.6667, 0.8333, 0.3707], ["Ga", 0.5, 0.0, 0.3707], ["Ga", 0.6667, 0.3333, 0.3707], ["Ga", 0.8333, 0.6667, 0.3707], ["Ga", 0.8333, 0.1667, 0.3707], ["N", 0.1667, 0.6667, 0.3573], ["N", 0.3333, 1.0, 0.3573], ["N", 0.1667, 0.1667, 0.3573], ["N", 0.3333, 0.5, 0.3573], ["N", 0.5, 0.8333, 0.3573], ["N", 0.5, 0.3333, 0.3573], ["N", 0.6667, 0.6667, 0.3573], ["N", 0.8333, 1.0, 0.3573], ["N", 0.6667, 0.1667, 0.3573], ["N", 0.8333, 0.5, 0.3573], ["N", 0.0, 0.8333, 0.3573], ["N", 1.0, 0.3333, 0.3573], ["H", 0.3333, 1.0, 0.3359], ["H", 0.1667, 0.1667, 0.3359], ["H", 0.3333, 0.5, 0.3359], ["H", 0.5, 0.8333, 0.3359], ["H", 0.6667, 0.6667, 0.3359], ["H", 0.6667, 0.1667, 0.3359], ["H", 0.8333, 0.5, 0.3359], ["H", 0.0, 0.8333, 0.3359], ["H", 1.0, 0.3333, 0.3359], ["Ga", 0.0021, 0.4945, 1.0], ["Ga", 0.1682, 0.8349, 0.0055], ["Ga", 0.998, 0.001, 0.0008], ["Ga", 0.1618, 0.331, 1.0], ["Ga", 0.3329, 0.6684, 0.9932], ["Ga", 0.3332, 0.1673, 0.9991], ["Ga", 0.501, 0.5, 0.0], ["Ga", 0.6668, 0.8358, 0.0003], ["Ga", 0.5043, 0.006, 0.9984], ["Ga", 0.6681, 0.3308, 0.9993], ["Ga", 0.8282, 0.6625, 0.0062], ["Ga", 0.8324, 0.168, 0.9991], ["N", 0.1697, 0.6681, 0.0121], ["N", 0.3342, 0.0012, 0.0132], ["N", 0.1674, 0.1652, 0.0149], ["N", 0.3328, 0.5036, 0.0109], ["N", 0.4958, 0.8331, 0.0113], ["N", 0.5017, 0.3324, 0.0127], ["N", 0.6662, 0.669, 0.0149], ["N", 0.8337, 0.0023, 0.0136], ["N", 0.6678, 0.1674, 0.0146], ["N", 0.8381, 0.5015, 0.0139], ["N", 0.998, 0.8312, 0.0135], ["N", 0.9979, 0.3296, 0.015], ["Ga", 0.168, 0.6652, 0.054], ["Ga", 0.3358, 0.0025, 0.0546], ["Ga", 0.1673, 0.1673, 0.0546], ["Ga", 0.3326, 0.501, 0.0529], ["Ga", 0.4982, 0.8331, 0.0529], ["Ga", 0.5003, 0.3328, 0.0538], ["Ga", 0.6651, 0.6673, 0.0554], ["Ga", 0.8334, 0.0015, 0.0542], ["Ga", 0.6674, 0.1667, 0.0544], ["Ga", 0.834, 0.4983, 0.0549], ["Ga", 0.9999, 0.8345, 0.0556], ["Ga", 0.9993, 0.3313, 0.0547], ["N", 0.0, 0.5, 0.0679], ["N", 0.1667, 0.8333, 0.0679], ["N", 0.0, 0.0, 0.0679], ["N", 0.1667, 0.3333, 0.0679], ["N", 0.3333, 0.6667, 0.0679], ["N", 0.3333, 0.1667, 0.0679], ["N", 0.5, 0.5, 0.0679], ["N", 0.6667, 0.8333, 0.0679], ["N", 0.5, 0.0, 0.0679], ["N", 0.6667, 0.3333, 0.0679], ["N", 0.8333, 0.6667, 0.0679], ["N", 0.8333, 0.1667, 0.0679], ["Ga", 0.0, 0.5, 0.109], ["Ga", 0.1667, 0.8333, 0.109], ["Ga", 0.0, 0.0, 0.109], ["Ga", 0.1667, 0.3333, 0.109], ["Ga", 0.3333, 0.6667, 0.109], ["Ga", 0.3333, 0.1667, 0.109], ["Ga", 0.5, 0.5, 0.109], ["Ga", 0.6667, 0.8333, 0.109], ["Ga", 0.5, 0.0, 0.109], ["Ga", 0.6667, 0.3333, 0.109], ["Ga", 0.8333, 0.6667, 0.109], ["Ga", 0.8333, 0.1667, 0.109], ["N", 0.1667, 0.6667, 0.1224], ["N", 0.3333, 1.0, 0.1224], ["N", 0.1667, 0.1667, 0.1224], ["N", 0.3333, 0.5, 0.1224], ["N", 0.5, 0.8333, 0.1224], ["N", 0.5, 0.3333, 0.1224], ["N", 0.6667, 0.6667, 0.1224], ["N", 0.8333, 1.0, 0.1224], ["N", 0.6667, 0.1667, 0.1224], ["N", 0.8333, 0.5, 0.1224], ["N", 0.0, 0.8333, 0.1224], ["N", 1.0, 0.3333, 0.1224], ["Ga", 0.1667, 0.6667, 0.1635], ["Ga", 0.3333, 1.0, 0.1635], ["Ga", 0.1667, 0.1667, 0.1635], ["Ga", 0.3333, 0.5, 0.1635], ["Ga", 0.5, 0.8333, 0.1635], ["Ga", 0.5, 0.3333, 0.1635], ["Ga", 0.6667, 0.6667, 0.1635], ["Ga", 0.8333, 1.0, 0.1635], ["Ga", 0.6667, 0.1667, 0.1635], ["Ga", 0.8333, 0.5, 0.1635], ["Ga", 0.0, 0.8333, 0.1635], ["Ga", 1.0, 0.3333, 0.1635], ["N", 0.0, 0.5, 0.1769], ["N", 0.1667, 0.8333, 0.1769], ["N", 0.0, 0.0, 0.1769], ["N", 0.1667, 0.3333, 0.1769], ["N", 0.3333, 0.6667, 0.1769], ["N", 0.3333, 0.1667, 0.1769], ["N", 0.5, 0.5, 0.1769], ["N", 0.6667, 0.8333, 0.1769], ["N", 0.5, 0.0, 0.1769], ["N", 0.6667, 0.3333, 0.1769], ["N", 0.8333, 0.6667, 0.1769], ["N", 0.8333, 0.1667, 0.1769], ["Ga", 0.0, 0.5, 0.218], ["Ga", 0.1667, 0.8333, 0.218], ["Ga", 0.0, 0.0, 0.218], ["Ga", 0.1667, 0.3333, 0.218], ["Ga", 0.3333, 0.6667, 0.218], ["Ga", 0.3333, 0.1667, 0.218], ["Ga", 0.5, 0.5, 0.218], ["Ga", 0.6667, 0.8333, 0.218], ["Ga", 0.5, 0.0, 0.218], ["Ga", 0.6667, 0.3333, 0.218], ["Ga", 0.8333, 0.6667, 0.218], ["Ga", 0.8333, 0.1667, 0.218], ["N", 0.1667, 0.6667, 0.2314], ["N", 0.3333, 1.0, 0.2314], ["N", 0.1667, 0.1667, 0.2314], ["N", 0.3333, 0.5, 0.2314], ["N", 0.5, 0.8333, 0.2314], ["N", 0.5, 0.3333, 0.2314], ["N", 0.6667, 0.6667, 0.2314], ["N", 0.8333, 1.0, 0.2314], ["N", 0.6667, 0.1667, 0.2314], ["N", 0.8333, 0.5, 0.2314], ["N", 0.0, 0.8333, 0.2314], ["N", 1.0, 0.3333, 0.2314], ["H", 0.3333, 1.0, 0.2528], ["H", 0.1667, 0.1667, 0.2528], ["H", 0.3333, 0.5, 0.2528], ["H", 0.5, 0.8333, 0.2528], ["H", 0.6667, 0.6667, 0.2528], ["H", 0.6667, 0.1667, 0.2528], ["H", 0.8333, 0.5, 0.2528], ["H", 0.0, 0.8333, 0.2528], ["H", 1.0, 0.3333, 0.2528], ["Si", 0.244, 0.2975, 0.6888], ["O", 0.5569, 0.6942, 0.7779], ["Si", 0.0606, 0.477, 0.9331], ["O", 0.8212, 0.7111, 0.7682], ["O", 0.8954, 0.1532, 0.6248], ["O", 0.8769, 0.5201, 0.7526], ["O", 0.8671, 0.0767, 0.8297], ["O", 0.1311, 0.1582, 0.9182], ["O", 0.8161, 0.9086, 0.9158], ["O", 0.1266, 0.8304, 0.7783], ["O", 0.6667, 0.199, 0.9196], ["O", 0.1752, 0.3532, 0.6265], ["Ge", 0.3998, 0.0115, 0.8152], ["O", 0.3694, 0.4126, 0.9262], ["O", 0.9448, 0.7239, 0.6637], ["Si", 0.2271, 0.3369, 0.909], ["Si", 0.4325, 0.9099, 0.7524], ["Ge", 0.4952, 0.0229, 0.9288], ["O", 0.8014, 0.9634, 0.6712], ["Si", 0.6614, 0.8447, 0.9309], ["O", 0.5821, 0.0579, 0.6236], ["O", 0.4307, 0.9361, 0.7859], ["O", 0.1427, 0.8147, 0.8788], ["O", 0.2452, 0.0169, 0.8201], ["O", 0.7126, 0.1554, 0.8601], ["Ge", 0.8843, 0.1975, 0.8545], ["O", 0.002, 0.5936, 0.623], ["Ge", 0.4695, 0.3167, 0.8015], ["O", 0.1235, 0.2506, 0.7696], ["O", 0.1208, 0.6382, 0.9249], ["O", 0.8105, 0.2554, 0.759], ["O", 0.1151, 0.4556, 0.7997], ["Si", 0.8684, 0.6534, 0.7414], ["Ge", 0.6837, 0.6643, 0.7918], ["O", 0.0692, 0.4739, 0.9667], ["O", 0.2514, 0.2882, 0.7222], ["Si", 0.905, 0.3987, 0.7416], ["O", 0.3313, 0.2329, 0.6752], ["O", 0.6259, 0.4786, 0.9152], ["O", 0.1689, 0.6433, 0.8415], ["Si", 0.1555, 0.8964, 0.7469], ["O", 0.7506, 0.6076, 0.7165], ["O", 0.6588, 0.813, 0.6269], ["O", 0.7945, 0.4468, 0.6606], ["Ge", 0.6606, 0.5094, 0.8798], ["O", 0.8261, 0.1861, 0.9612], ["O", 0.9444, 0.1689, 0.8863], ["Si", 0.6568, 0.6796, 0.7092], ["O", 0.5268, 0.5232, 0.8626], ["O", 0.5834, 0.9278, 0.9214], ["O", 0.3081, 0.4585, 0.6772], ["Si", 0.367, 0.419, 0.8521], ["O", 0.143, 0.4164, 0.9146], ["Ge", 0.622, 0.2026, 0.8833], ["O", 0.7519, 0.8042, 0.8159], ["O", 0.2627, 0.3224, 0.877], ["Si", 0.3427, 0.1123, 0.6587], ["O", 0.5423, 0.8837, 0.6693], ["Si", 0.1471, 0.4926, 0.8327], ["Si", 0.1506, 0.4102, 0.7701], ["Ge", 0.9594, 0.031, 0.8983], ["O", 0.0088, 0.3707, 0.8485], ["O", 0.3711, 0.1532, 0.6262], ["O", 0.3399, 0.7389, 0.8941], ["O", 0.464, 0.4729, 0.6267], ["Si", 0.2298, 0.2128, 0.7527], ["O", 0.7764, 0.9957, 0.7781], ["O", 0.3172, 0.8937, 0.9346], ["Si", 0.5314, 0.5291, 0.9323], ["O", 0.3991, 0.7525, 0.7462], ["O", 0.766, 0.5972, 0.6223], ["O", 0.5294, 0.0818, 0.9638], ["O", 0.8777, 0.1003, 0.7221], ["Ge", 0.0202, 0.2601, 0.6482], ["O", 0.1606, 0.0461, 0.7474], ["Ge", 0.0817, 0.8986, 0.8065], ["O", 0.0207, 0.7756, 0.73], ["Si", 0.6539, 0.8349, 0.6595], ["O", 0.0235, 0.9953, 0.963], ["O", 0.3141, 0.4996, 0.7636], ["O", 0.9795, 0.7621, 0.8292], ["O", 0.5106, 0.6022, 0.7258], ["O", 0.6244, 0.6924, 0.6763], ["O", 0.0001, 0.9587, 0.6948], ["Ge", 0.0311, 0.9055, 0.6618], ["O", 0.7492, 0.8395, 0.7205], ["Ge", 0.985, 0.787, 0.8653], ["O", 0.7405, 0.1837, 0.6722], ["O", 0.992, 0.3889, 0.6617], ["Ge", 0.3392, 0.5016, 0.6417], ["O", 0.3081, 0.924, 0.737], ["O", 0.4045, 0.9142, 0.844], ["O", 0.6506, 0.3561, 0.8673], ["Si", 0.8645, 0.9734, 0.7025], ["O", 0.7365, 0.3731, 0.9641], ["O", 0.8663, 0.3819, 0.709], ["Si", 0.8467, 0.9675, 0.8052], ["O", 0.572, 0.6823, 0.9203], ["O", 0.6173, 0.4877, 0.801], ["Ge", 0.2708, 0.7816, 0.8649], ["Ge", 0.7621, 0.0848, 0.7496], ["O", 0.0101, 0.9711, 0.63], ["O", 0.5873, 0.0134, 0.7394], ["Si", 0.2886, 0.7393, 0.9273], ["Si", 0.7818, 0.2848, 0.9445], ["O", 0.3465, 0.6881, 0.9541], ["O", 0.145, 0.2762, 0.9638], ["O", 0.4564, 0.0712, 0.8939], ["O", 0.5631, 0.5289, 0.9647], ["O", 0.5198, 0.1935, 0.811], ["Si", 0.4458, 0.6395, 0.7527], ["O", 0.0008, 0.9925, 0.7977], ["O", 0.0024, 0.9521, 0.8722], ["O", 0.4672, 0.1008, 0.6738], ["O", 0.2965, 0.5061, 0.8404], ["O", 0.3318, 0.6434, 0.6282], ["Si", 0.8433, 0.3488, 0.6763], ["Si", 0.8788, 0.591, 0.6427], ["O", 0.0829, 0.209, 0.6766], ["O", 0.3778, 0.2688, 0.7695], ["O", 0.3597, 0.315, 0.8277], ["O", 0.8281, 0.6525, 0.878], ["O", 0.2074, 0.9583, 0.6628], ["Si", 0.154, 0.1424, 0.9536], ["Ge", 0.5796, 0.0518, 0.6598], ["O", 0.3017, 0.1554, 0.9612], ["O", 0.9015, 0.3915, 0.9229], ["O", 0.6904, 0.8486, 0.9636], ["O", 0.0661, 0.4394, 0.7459]]}, "definitions": "The barrier for holes is the channel's valence edge less the insulator's, and that for electrons is the insulator's conduction edge less the channel's. By our own rule, the glass's valence edge passes over one filled level for every 20 anions, which in oxides usually puts it 0.2 to 0.7 eV under the highest, and with nitrogen can put it further. Its conduction edge passes over up to as many empty levels that are spread over fewer than ten atoms.", "run_times": ["r²SCAN and HSE06 on the channel's crystal (4 atoms): 11 s on 16 vCPUs (Intel Xeon).", "melt, quench and vibrations of the glass with PET-MAD, 6 runs (114 atoms): 1,279 to 2,424 s each on 4 vCPUs (AMD EPYC, Intel Xeon).", "r²SCAN relaxation of the glass in the DFT code, 6 runs (114 atoms): 92 to 279 s each on 16 vCPUs (AMD EPYC, Intel Xeon).", "levels of the glass in the DFT code, once with HSE06 and twice with dielectric-dependent PBE0, 6 runs (114 atoms): 265 to 495 s each on 16 vCPUs (AMD EPYC, Intel Xeon).", "melt and quench of the insulator on the channel with PET-MAD, 10 runs (297 atoms): 797 to 2,267 s each on 16 vCPUs (AMD EPYC, Intel Xeon).", "r²SCAN relaxation of the stack in the DFT code, 10 runs (387 atoms): 276 to 1,215 s each on 16 vCPUs (AMD EPYC, Intel Xeon)."]}